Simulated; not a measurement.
{"formula": "Bi4Cu4S9", "space_group": "Pnma", "property": "point defect", "of": {"defect": "Bi vacancy", "site": ["Bi", "4c", 0.4097, 0.25, 0.896]}, "method": {"name": "r²SCAN supercell at one k-point, searched from several starting structures in PBEsol, corrected for its size, and set against HSE06's band edges", "program": "VASP 6.6.1, with our DFT code for the band edges and the permittivity, and pydefect 0.10.1 for the correction"}, "notes": ["Each charge's spin was chosen at a k-point that splits degenerate levels, and in PBEsol unless another came close there, so a higher one may be the true one.", "The remaining notes are on the crystal's structure and ground state.", "The ground state's band edges weren't searched for again with spin–orbit coupling, so its gap with that may be too wide. The ground state's two gaps alone don't show whether spin–orbit coupling has inverted the bands.", "r²SCAN puts Cu's and Ag's filled d levels too high, so such a compound's gap is typically 0.6 to 1.1 eV too narrow, and can close.", "With spin–orbit coupling a gap in r²SCAN is usually too narrow, unless the bands are inverted, so it needn't be nearer the real one than the gap without."], "caution": "Some of these results are doubtful; see the notes after them.", "values": {"host_band_gap_eV": 1.55, "stable_charges": [-2, -3], "further_charges_may_be_stable": true, "transition_levels": [{"charges": "-2/-3", "above_valence_band_eV": null, "below_conduction_band_eV": null}], "formation_energy_with_fermi_level_at_valence_band_top_eV": {"-2": null, "-3": 3.14}, "formation_energy_with_fermi_level_in_mid_gap_eV": 0.81, "growth_for_these_energies": {"favours_the_defect": "most", "chemical_potentials_from_elements_at_0_K_eV": {"Bi": -0.44}, "in_equilibrium_with": ["the phases into which the crystal would decompose, in its place", "solid Bi₂S₃ from the Materials Project", "solid Cu₃S₂ (structure by analogy)", "solid CuS from our own calculations"]}}, "structure": {"cell": {"a": 31.896, "b": 3.924, "c": 11.616}, "sites": [["Bi", "4c", 0.0275, 0.25, 0.1302], ["Bi", "4c", 0.2205, 0.25, 0.8524], ["Bi", "4c", 0.3918, 0.25, 0.2644], ["Bi", "4c", 0.4097, 0.25, 0.896], ["Cu", "4c", 0.0153, 0.25, 0.5816], ["Cu", "4c", 0.1362, 0.25, 0.1122], ["Cu", "4c", 0.1947, 0.25, 0.5657], ["Cu", "4c", 0.3053, 0.25, 0.6575], ["S", "4c", 0.0203, 0.25, 0.3691], ["S", "4c", 0.0303, 0.25, 0.8842], ["S", "4c", 0.0857, 0.25, 0.6089], ["S", "4c", 0.1435, 0.25, 0.9195], ["S", "4c", 0.154, 0.25, 0.4027], ["S", "4c", 0.1899, 0.25, 0.2473], ["S", "4c", 0.2628, 0.25, 0.5068], ["S", "4c", 0.3165, 0.25, 0.1733], ["S", "4c", 0.4023, 0.25, 0.6683]], "relaxed_in": "r²SCAN", "starting_structure": "a measured one from the Crystallography Open Database"}, "ground_state": {"method": "r²SCAN", "program": "our DFT code", "energy_above_hull_meV_per_atom": 17, "magnetic_order": "none"}, "notes_on_the_results": {"notes": ["Charges from +3 to −3 were calculated, in a supercell of 204 atoms whose images lie 11.6 Å apart. There, at one mean-value k-point, away from Γ, VASP relaxed 22 defect structures with PBEsol, and then, with r²SCAN, the best at each charge that the defect held. A relaxation stops, often at its first step in the second functional, once it is predicted to gain under 4 meV more in the first or 8 meV in the second, and that gain is counted. One that runs out of steps may have up to 50 meV left. The size correction (after Kumagai and Oba) uses a static permittivity of 22 to 103 by axis. Of three sites it is on the one that is lowest at a charge of +1, by 0.54 and 0.72 eV in PBEsol. Its other charges were started only there, and on another site its levels may differ. Of the four sites that Bi has, only three were calculated.", "Aligned by the mean electrostatic potential, HSE06's valence-band top lies 0.62 eV below r²SCAN's, and its conduction-band bottom 0.01 eV below r²SCAN's, whose gap is 0.94 eV with the supercell's settings. These values leave out spin–orbit coupling, which narrows the ground state's gap by 0.48 eV. Unless it is said below, a deep level stays put while those edges move, so its depth changes by that edge's shift.", "The level (−2/−3) isn't settled: at a charge of −2, not every starting structure settled in the search for a distortion that traps its hole. It isn't known whether the defect can turn positive. At a charge of −1 the hole has a wide orbital made of the band's own states, so that hole's energy is counted from the valence-band top, and moves with it from r²SCAN to HSE06.", "At a charge of −1, with two unpaired electrons, its 7 nearest S (at first 2.66 to 3.16 Å away) move by up to 0.1 Å outwards and 0.1 Å inwards. At a charge of −3, its 7 nearest S (at first 2.66 to 3.16 Å away) move by up to 0.1 Å outwards and 0.2 Å inwards.", "These energies put the crystal 17 meV per atom above its competing phases of other formulas, which is within the functional's error, so it is taken as level with them, which narrows the chemical potentials' range or fixes them.", "The spin isn't settled, since with no unpaired electrons the charge of −1 lies only about 0.04 eV higher than with two.", "These further numbers aren't settled. A state at a charge of −2 isn't counted, since a carrier might trap itself more deeply. If it is counted, then by r²SCAN's own states, at +1, 0, −1, −2 and −3, (0/−1) lies 0.08 eV inside the valence band, (−1/−2) lies 0.02 eV above the valence-band top and (−2/−3) lies 0.06 eV above the valence-band top. A carrier in a wide orbital is counted from its band edge there, and moves with it from r²SCAN to HSE06. The energy of so spread a hole depends on the cell. At its one k-point, the perfect crystal's highest filled level lies 0.17 eV below the valence-band top.", "Two or more of the vacancy's holes can bond the anions around it in many ways, and the search began from few of those. In our tests on cations' vacancies a wider one lowered some states by over 1 eV, and changed the stable charges of 25 of 38, mostly by adding a positive one low in the gap. So at the charges that hold that many holes the energy may be too high, and a stable charge or a level may be missing or wrong. The charge +1 would be stable if its energy weren't taken to move with the valence-band top from r²SCAN to HSE06. In our runs HSE06 gave about two thirds of such defects a positive charge, so any level near that band may be wrong, and +1 may be stable. Whether a charge more positive than −2 is stable isn't known, since that turns on an energy that this method can't give.", "These numbers aren't settled, and are only for information. With the Fermi level at the valence-band top, the formation energy came out at 3.30 eV at a charge of +1, 3.06 eV or less at 0, 3.06 eV at −1 and 3.09 eV or less at −2. A bound isn't a run's energy, but that of the next charge with a weakly bound carrier added.", "With the Fermi level less than 0.50 eV below the conduction-band bottom its energy is below zero, so it would form until it had pushed the Fermi level back.", "The remaining notes are on the crystal's structure and ground state.", "Learned potentials relaxed some other structures of this formula and put them higher, and DFT didn't calculate them, so one may still be lower."], "on_the_method": {"known_error": "This sort of defect wasn't checked systematically, but donors' levels deeper than 0.1 eV were 0.4 eV from measured ones on average, and anion vacancies' 0.6 eV; formation energies were 0.5 eV off for Schottky and Frenkel pairs, nearly all in halides, and a like calculation of neutral oxygen vacancies was 0.8 eV off."}}, "run_times": {"this_property": ["Our DFT code, r²SCAN single point (68 atoms, 10 k-points): 23 s on 16 vCPUs (AMD EPYC).", "Our DFT code, HSE06 single point with band energies (68 atoms, 6 k-points, bands at 3 k-points): 16 min on 32 vCPUs (Intel Xeon).", "Our DFT code, r²SCAN single point with band energies (68 atoms, 16 k-points, bands at 4 k-points): 26 s on 16 vCPUs (AMD EPYC).", "Our DFT code, r²SCAN DFPT Γ-point phonons, permittivity and Born charges with their ground state (68 atoms, 20 k-points, 88-point k-mesh for the density and further k-points of its own for the field's response): 23 min on 32 vCPUs (AMD EPYC).", "pydefect, finite-size charge corrections, 40 runs: 3 to 10 s each on 4 vCPUs, summing to 3.7 min.", "Its runs, timed or not, include those on the perfect crystal, and any on an element, but not those behind its hull of competing phases."]}}